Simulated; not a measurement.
{"formula": "SrAs2O4", "space_group": "C2/m", "property": "spin–orbit splittings at the band edges", "method": {"name": "r²SCAN with spin–orbit coupling", "program": "dft", "known_error": "In our tests on 11 semiconductors with no atom heavier than tellurium, r²SCAN's split-off energies were typically 5% under the measured ones (in Carrier and Wei, arXiv:cond-mat/0403409), while its gaps are usually too narrow, and its spin splittings have had only one test against measurement (Sakano et al., arXiv:1205.3005)."}, "notes": ["The bands, and so the gap, were made self-consistent with spin–orbit coupling, with no atom moved.", "The crystal has an inversion, which with time reversal keeps every level twofold, so no band's spins are split.", "Coordinates of k are in the reciprocal axes of the conventional cell.", "The remaining notes are on the crystal's structure and ground state.", "The gap in r²SCAN+rVV10 is typically 20 to 30% too narrow, by our tests."], "caution": "The crystal's structure or ground state is in some doubt; see the notes after the results.", "structure": {"cell": {"a": 17.894, "b": 4.121, "c": 6.495, "beta": 94.86}, "sites": [["Sr", "4i", 0.2469, 0, 0.249], ["As", "4i", 0.093, 0, 0.7891], ["As", "4i", 0.4069, 0, 0.5669], ["O", "4i", 0.1007, 0, 0.5106], ["O", "4i", 0.1853, 0, 0.8927], ["O", "4i", 0.3139, 0, 0.6198], ["O", "4i", 0.3963, 0, 0.2854]], "relaxed_in": "r²SCAN+rVV10", "starting_structure": "a guess, made by putting other elements into another crystal's structure, and relaxing or resizing it with learned potentials"}, "values": {"r²SCAN_gap_without_the_coupling_eV": 4.09, "r²SCAN_gap_with_the_coupling_eV": 4.09, "valence_top_at": "near k = (1, 0.32, −0.02)", "conduction_bottom_at": "zone-boundary point k = (1, 0, −0.5)", "valence_spin_splitting_meV": 0, "valence_spin_splitting_coefficient_α_eV_Å": 0, "conduction_spin_splitting_meV": 0, "conduction_spin_splitting_coefficient_α_eV_Å": 0}, "ground_state": {"method": "r²SCAN+rVV10", "program": "dft", "energy_above_hull_meV_per_atom": 65, "magnetic_order": "none"}, "notes_on_the_results": {"notes": ["Without the coupling, neither edge is a threefold level that lies clear of the other bands, so no split-off energy is given.", "The remaining notes are on the crystal's structure and ground state.", "Another structure of this formula, one built by analogy with a form of SrBi₂O₄, in space group C2, lies 52 meV per atom below the crystal."]}, "run_times": {"this_property": ["r²SCAN single point, 2 runs (14 atoms): 11 s (36 k-points) and 23 s (162 k-points) on 4 vCPUs (AMD EPYC).", "r²SCAN single point with band energies (14 atoms, 36 k-points, bands at 89 k-points): 10 s on 16 vCPUs (AMD EPYC).", "r²SCAN single point with band energies, 2 runs (14 atoms, 36 k-points): 12 s (bands at 15 k-points) and 17 s (bands at 44 k-points) on 4 vCPUs (AMD EPYC).", "r²SCAN+SOC single point with band energies (14 atoms, 36 k-points, with a search for the band edges over many further k-points): 18 s on 16 vCPUs (AMD EPYC).", "Together these used 12 vCPU-minutes."]}}